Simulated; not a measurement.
{"formula": "C10H6N4O5Zn", "space_group": "P-1", "property": "one free layer's structure and bands, and the energy to peel it off the crystal", "method": {"name": "r²SCAN+rVV10, with HSE06 for the gap that is marked so", "program": "dft", "known_error": "In our tests its exfoliation energies lay within the wide scatter of measurements for three crystals and 35% under the one measurement for a fourth, the gaps of 11 monolayers were on average a fifth narrower than tunnelling spectra give on a substrate (which itself narrows them), and the ionisation energies of three dichalcogenides were within 0.15 eV of the usual values on a substrate, so that with the narrow gaps their affinities came out 0.4 to 0.6 eV too large, while wide-gap BN's ionisation energy was 1.5 eV too small. Those tests were all without HSE06."}, "notes": ["The layers touch through hydrogen atoms and may be held by hydrogen bonds, which hold none of the crystals in our tests.", "Here k is in the reciprocal vectors of the layer's cell.", "The layer's values leave out spin–orbit coupling.", "The shortest contact between the crystal's layers is O–H.", "The layer was relaxed with about 14 Å of vacuum between its images, keeping its symmetry, and wasn't tested for distortions or unstable vibrations.", "The space group and the ground state are the bulk crystal's, as are the sizes of the errors in the later notes, though their warnings about the method hold for the layer too.", "The remaining notes are on the crystal's structure and ground state.", "The gap in r²SCAN+rVV10 is typically 20 to 30% too narrow, by our tests."], "caution": "Some of these results are doubtful; see the notes after them.", "values": {"exfoliation_energy_meV_per_Å2": null, "exfoliation_energy_without_relaxing_the_layer_meV_per_Å2": 37.9, "layer_band_gap_eV": null, "layer_spacing_in_the_crystal_Å": 3.2, "shortest_contact_between_layers_Å": 1.57}, "structure": {"free_layer": {"layer_group_in_its_standard_setting": "p-1", "cell": {"a": 9.866, "b": 14.887, "gamma": 95.08}, "columns": ["element", "x", "y", "height_Å"], "atoms": [["Zn", 0.028, 0.8672, -0.216], ["Zn", 0.972, 0.1328, 0.216], ["C", 0.7389, 0.422, -0.865], ["C", 0.3945, 0.1662, -0.719], ["C", 0.5869, 0.0718, -0.52], ["C", 0.8731, 0.4624, -0.423], ["C", 0.8993, 0.5554, -0.399], ["C", 0.449, 0.0805, -0.362], ["C", 0.7824, 0.9786, -0.322], ["C", 0.6387, 0.9912, -0.16], ["C", 0.9397, 0.3097, -0.059], ["C", 0.9738, 0.4063, -0.024], ["C", 0.0262, 0.5937, 0.024], ["C", 0.0603, 0.6903, 0.059], ["C", 0.3613, 0.0088, 0.16], ["C", 0.2176, 0.0214, 0.322], ["C", 0.551, 0.9195, 0.362], ["C", 0.1007, 0.4446, 0.399], ["C", 0.1269, 0.5376, 0.423], ["C", 0.4131, 0.9282, 0.52], ["C", 0.6055, 0.8338, 0.719], ["C", 0.2611, 0.578, 0.865], ["O", 0.0355, 0.9333, -2.04], ["O", 0.6477, 0.4646, -1.29], ["O", 0.4616, 0.2322, -1.174], ["O", 0.867, 0.0418, -0.836], ["O", 0.9664, 0.7445, -0.258], ["O", 0.0336, 0.2555, 0.258], ["O", 0.133, 0.9582, 0.836], ["O", 0.5384, 0.7678, 1.174], ["O", 0.3523, 0.5354, 1.29], ["O", 0.9645, 0.0667, 2.04], ["N", 0.7233, 0.3297, -0.751], ["N", 0.258, 0.1672, -0.499], ["N", 0.8192, 0.2736, -0.381], ["N", 0.1712, 0.0981, -0.018], ["N", 0.8288, 0.9019, 0.018], ["N", 0.1808, 0.7264, 0.381], ["N", 0.742, 0.8328, 0.499], ["N", 0.2767, 0.6703, 0.751], ["H", 0.1164, 0.9559, -2.51], ["H", 0.9826, 0.9848, -1.826], ["H", 0.6309, 0.2977, -0.986], ["H", 0.6535, 0.1275, -0.91], ["H", 0.8205, 0.5969, -0.716], ["H", 0.2132, 0.226, -0.577], ["H", 0.7868, 0.774, 0.577], ["H", 0.1795, 0.4031, 0.716], ["H", 0.3465, 0.8725, 0.91], ["H", 0.3691, 0.7023, 0.986], ["H", 0.0174, 0.0152, 1.826], ["H", 0.8836, 0.0441, 2.51]], "relaxed_in": "r²SCAN+rVV10"}, "bulk_crystal": {"cell": {"a": 7.126, "b": 7.85, "c": 9.744, "alpha": 111.59, "beta": 107.33, "gamma": 92.09}, "sites": [["Zn", "2i", 0.0492, 0.3473, 0.1054], ["C", "2i", 0.0339, 0.1191, 0.4295], ["C", "2i", 0.0771, 0.2435, 0.3587], ["C", "2i", 0.0887, 0.0523, 0.6612], ["C", "2i", 0.1228, 0.1719, 0.5926], ["C", "2i", 0.2234, 0.7403, 0.212], ["C", "2i", 0.2484, 0.3536, 0.6853], ["C", "2i", 0.3702, 0.8685, 0.3592], ["C", "2i", 0.3966, 0.8411, 0.4964], ["C", "2i", 0.4519, 0.0443, 0.2147], ["C", "2i", 0.4749, 0.027, 0.3626], ["O", "2i", -0.0031, 0.8101, 0.7926], ["O", "2i", 0.1076, 0.6124, 0.2111], ["O", "2i", 0.2724, 0.2931, 0.0242], ["O", "2i", 0.3363, 0.4205, 0.8305], ["O", "2i", 0.4504, 0.8286, 0.7974], ["N", "2i", 0.1915, 0.4055, 0.4443], ["N", "2i", 0.2001, 0.767, 0.082], ["N", "2i", 0.2681, 0.4532, 0.602], ["N", "2i", 0.3208, 0.9103, 0.0867], ["H", "2i", 0.1545, 0.0917, 0.7861], ["H", "2i", 0.303, 0.3509, 0.9549], ["H", "2i", 0.2989, 0.9128, -0.0209], ["H", "2i", 0.3135, 0.7186, 0.4902], ["H", "2i", 0.3454, 0.5856, 0.6637], ["H", "2i", 0.3962, 0.2723, 0.0892]], "relaxed_in": "r²SCAN+rVV10", "starting_structure": "a measured one from the Crystallography Open Database"}}, "ground_state": {"method": "r²SCAN+rVV10", "program": "dft", "energy_above_hull_meV_per_atom": 207, "magnetic_order": "none"}, "notes_on_the_results": {"notes": ["The state of the free layer is in doubt, since its cell was still changing at our limit on its steps. So the relaxed layer's figures are unreliable, and none is given as a value. Its structure is given as its runs left it.", "The layer changes its shape when it's freed, with atoms moving by up to 1.2 Å.", "The crystal's layers may have a better stacking, from which peeling would take more, but the search for it didn't settle.", "Where the edges lie is less sure than the gap, since other valleys may come close.", "In HSE06, by the DFT code, at the same positions and without spin–orbit coupling, the layer's gap is 1.79 eV, direct or nearly so. The crystal's gap in HSE06 is 2.63 eV."]}, "run_times": {"this_property": ["r²SCAN+rVV10 single point, 12 runs (52 atoms): from 14 s to 26 s (both of those: 54 k-points) on 16 vCPUs (AMD EPYC), summing to 3.5 min.", "r²SCAN+rVV10 relaxation in a fixed cell, 12 runs (52 atoms, 6 k-points, cell with vacuum): from 41 s (8 steps) to 1.8 min (20 steps) on 16 vCPUs (AMD EPYC), summing to 13 min.", "r²SCAN+rVV10 single point with band energies, 3 runs (52 atoms, 6 k-points, cell with vacuum): from 62 s (bands at 31 k-points) to 76 s (bands at 33 k-points) on 16 vCPUs (AMD EPYC), summing to 3.5 min.", "HSE06 single point with band energies, 2 runs (52 atoms): 21 s (2 k-points, bands at 1 k-point, cell with vacuum) and 35 s (36 k-points, bands at 2 k-points) on 32 vCPUs (AMD EPYC).", "Together these used 5.9 vCPU-hours."]}}